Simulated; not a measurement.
{"formula": "Cs3K2CuSb2", "space_group": "R-3m", "property": "effective masses", "method": {"name": "r²SCAN+rVV10 without spin–orbit coupling or phonons, as the bare bands' conductivity masses, averaged over each edge's carriers at 300 K", "program": "The DFT code and BoltzTraP2 26.3.1", "known_error": "In our tests against HSE06 with spin–orbit coupling, r²SCAN's mean masses were 8% off for the electrons of 12 semiconductors and 13% off for the holes of nine, which were mostly too light."}, "notes": ["A carrier's mass is the harmonic mean over directions.", "The distance to the next band is the least at one k-point, among the states within 0.1 eV of the edge.", "Spin–orbit coupling on its heavy atoms can change the masses markedly.", "Spin–orbit coupling splits a degenerate valence top, and can make the holes' density-of-states mass lighter.", "Coordinates of k are in the reciprocal axes of the conventional cell.", "The remaining notes are on the crystal's structure and ground state.", "The gap in r²SCAN+rVV10 is typically 20 to 30% too narrow, by our tests.", "With spin–orbit coupling a gap in r²SCAN+rVV10 is usually too narrow, so it needn't be nearer the real one than the gap without."], "structure": {"cell": {"a": 6.176, "c": 28.264}, "sites": [["Cs", "3a", 0, 0, 0], ["Cs", "6c", 0, 0, 0.142], ["K", "6c", 0, 0, 0.2854], ["Cu", "3b", 0, 0, 0.5], ["Sb", "6c", 0, 0, 0.4118]], "relaxed_in": "r²SCAN+rVV10", "starting_structure": "a calculated one from the Open Quantum Materials Database"}, "values": {"electron_mass_mₑ": 0.41, "electron_masses_by_direction_mₑ": {"in the ab plane": 0.45, "along c": 0.34}, "electron_density_of_states_mass_mₑ": 0.49, "effective_density_of_conduction_states_at_300_K_per_cm3": 8.5e+18, "conduction_bottom_at": "Γ", "distance_to_the_next_conduction_band_eV": 0.0, "hole_mass_mₑ": 1.6, "hole_masses_by_direction_mₑ": {"in the ab plane": 2.3, "along c": 0.99}, "hole_density_of_states_mass_mₑ": 4.5, "effective_density_of_valence_states_at_300_K_per_cm3": 2.4e+20, "valence_top_at": "zone-boundary point k = (0, 0, 1.5)", "distance_to_the_next_valence_band_eV": 0.0}, "ground_state": {"method": "r²SCAN+rVV10", "program": "dft", "energy_above_hull_meV_per_atom": 0, "magnetic_order": "none"}, "notes_on_the_results": {"notes": ["Two bands meet at the valence top, to within 5 meV."]}, "run_times": {"this_property": ["r²SCAN+rVV10 single point with band energies (8 atoms, 32 k-points, bands at 28 k-points): 13 s on 4 vCPUs (Intel Xeon).", "r²SCAN+rVV10 single point with band energies, 5 runs (8 atoms, 32 k-points): from 8 s (bands at 176 k-points) to 18 s (bands at 172 k-points) on 16 vCPUs, summing to 59 s.", "BoltzTraP2, band interpolation and Boltzmann transport (8 atoms, 5 bands, 598 irreducible k-points): 14 s on 4 vCPUs (AMD EPYC).", "Together these used 18 vCPU-minutes."]}}